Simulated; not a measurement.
{"material": "Al(001) on Pd₂Si(11−21) (Fe₂P structure)", "family": "metal films on ceramics with which they would react", "design": {"metal": "Al(001)", "substrate": "Pd2Si(11-21)"}, "interface": "Al(001) on Pd₂Si(11−21) (Fe₂P structure)", "metal_structure": "fcc", "model": "A clean film on a clean face, at 0 K. It is strained to a common cell with at least six of its atoms to a layer, and never to a smaller one or a multiple of that, even where the two lattices match, so it usually meets the face at many different sites. The work of adhesion is the work to part them, or twice the metal's surface energy if that is less. The contact angle follows from it by the Young–Dupré equation.", "method": "r²SCAN+rVV10 with PAW at 450 eV, in the DFT code. The learned potential PET-MAD searched for the face's reconstruction and the film's placing, and DFT relaxed the lowest that it found, with the ceramic's lower half held and the film's outer layers rigid. There is no dipole correction. Each material's crystal and surface energy, and an insulator's band edges, were calculated once beforehand, and aren't among this design's timed runs.", "check_against_measurements": {"summary": "This method failed its check. On 45 pairs that would react, changes in the work of adhesion were 1.3 J/m² from those of liquid drops, mostly read at second hand, where 0.45 was allowed and predicting none gives 0.94. Under half of the large changes had the right sign. The drops' works were divided by 0.78, for temperature. A real drop lies on the products of its reaction, while this film lies on the unreacted crystal. The angle was not scored, and the height and any barrier are unchecked.", "properties": {}}, "warnings": ["To fit the cell, the film is strained by over 7% in one direction, far more than a thick film would hold. The work to part is that strained film's, while the metal's surface energy, which sets the contact angle and caps the work of adhesion, is the unstrained one."], "work_of_adhesion_J_per_m2": 2.39, "work_to_part_J_per_m2": 2.79, "work_to_part_before_sides_relax_J_per_m2": 3.13, "work_to_part_by_PET_MAD_J_per_m2": 2.31, "given_back_as_sides_relax_J_per_m2": {"film": 0.12, "ceramic": 0.22}, "contact_angle_degrees": 0, "metal_surface_energy_J_per_m2": 1.2, "ceramic_surface_energy_mean_of_both_faces_J_per_m2": 1.76, "first_layer_above_highest_ceramic_atom_angstrom": 1.74, "first_layer_to_nearest_ceramic_atom": {"Al–Si": {"least_angstrom": 2.51, "mean_angstrom": 2.75, "film_atoms": 13, "film_atoms_near_the_least": 9, "near_means_within_angstrom": 0.35}, "Al–Pd": {"least_angstrom": 2.45, "mean_angstrom": 2.54, "film_atoms": 13, "film_atoms_near_the_least": 13, "near_means_within_angstrom": 0.35}}, "in_the_top_angstrom_of_a_cell_of_the_bare_face": "3 Si and 6 Pd", "area_angstrom2": 106.2, "film_principal_strains": [0.0798, -0.049], "angle_as_laid_between_film_shortest_in_plane_bond_and_face_shortest_repeat_degrees": 24.5, "k_mesh": [3, 2, 1], "crystals": ["Pd₂Si is indexed in P-62m, with a = 6.460 Å, c = 3.479 Å, as DFT relaxed it. It started from the Crystallography Open Database's entry 9017376, which PET-MAD relaxed first."], "structure_relaxed_by_PET_MAD": {"cell_angstrom": [[-6.143, -7.239, 0.0], [8.532, -7.239, 0.0], [0.0, 0.0, 26.981]], "elements": ["Si", "Si", "Pd", "Pd", "Pd", "Pd", "Pd", "Pd", "Pd", "Pd", "Pd", "Pd", "Pd", "Pd", "Si", "Si", "Si", "Si", "Si", "Si", "Pd", "Pd", "Pd", "Pd", "Pd", "Pd", "Pd", "Pd", "Pd", "Pd", "Pd", "Pd", "Si", "Si", "Si", "Si", "Si", "Si", "Pd", "Pd", "Pd", "Pd", "Pd", "Pd", "Pd", "Pd", "Pd", "Pd", "Pd", "Pd", "Si", "Si", "Si", "Si", "Si", "Si", "Pd", "Pd", "Pd", "Pd", "Pd", "Pd", "Pd", "Pd", "Pd", "Pd", "Pd", "Pd", "Si", "Si", "Si", "Si", "Al", "Al", "Al", "Al", "Al", "Al", "Al", "Al", "Al", "Al", "Al", "Al", "Al", "Al", "Al", "Al", "Al", "Al", "Al", "Al", "Al", "Al", "Al", "Al", "Al", "Al", "Al", "Al", "Al", "Al", "Al", "Al", "Al", "Al", "Al", "Al", "Al", "Al", "Al", "Al", "Al", "Al", "Al", "Al", "Al", "Al", "Al", "Al", "Al", "Al", "Al", "Al"], "positions_angstrom": [[-1.521, -1.811, 5.525], [-0.327, -9.05, 5.525], [-0.013, -0.024, 5.5], [1.182, -7.264, 5.5], [4.132, -12.404, 5.972], [2.937, -5.165, 5.972], [4.693, -9.538, 5.963], [-2.645, -9.538, 5.963], [-1.629, -4.176, 5.966], [-0.435, -11.416, 5.966], [-1.396, -6.992, 6.527], [5.941, -6.992, 6.527], [1.877, -9.752, 6.533], [0.682, -2.513, 6.533], [0.464, -5.203, 6.469], [1.658, -12.442, 6.469], [3.345, -7.63, 6.421], [-3.992, -7.63, 6.421], [-3.29, -3.886, 7.716], [4.047, -3.886, 7.716], [-1.73, -2.042, 7.933], [-0.535, -9.281, 7.933], [2.422, -14.372, 8.315], [1.227, -7.132, 8.315], [2.915, -11.584, 8.343], [1.72, -4.345, 8.343], [-3.389, -6.259, 8.31], [3.948, -6.259, 8.31], [-1.059, -4.653, 8.727], [0.136, -11.892, 8.727], [4.114, -9.042, 8.727], [-3.224, -9.042, 8.727], [6.058, -7.273, 8.978], [-1.279, -7.273, 8.978], [0.37, -2.446, 8.978], [1.565, -9.686, 8.978], [-4.992, -5.858, 10.162], [2.33, -5.87, 10.121], [-3.396, -3.982, 10.237], [3.909, -4.005, 10.231], [-1.51, -2.013, 10.874], [-0.397, -9.161, 10.734], [0.029, -6.341, 10.756], [7.363, -6.402, 10.799], [2.301, -8.265, 10.777], [1.093, -0.97, 10.723], [2.382, -11.08, 11.091], [1.134, -3.771, 11.177], [-2.75, -6.61, 11.052], [4.596, -6.657, 11.004], [4.485, -9.147, 11.277], [-2.879, -9.148, 11.229], [-1.305, -4.401, 11.407], [-0.089, -11.643, 11.266], [-0.435, -0.663, 12.668], [0.72, -7.862, 12.595], [-4.938, -6.044, 12.814], [2.377, -5.977, 12.634], [5.078, -10.849, 13.119], [3.968, -3.684, 13.076], [5.707, -8.134, 13.242], [-1.607, -8.164, 13.168], [-0.7, -2.934, 13.68], [0.54, -10.19, 13.217], [2.884, -8.568, 13.681], [-4.33, -8.78, 13.366], [-0.244, -5.723, 13.47], [0.931, -12.959, 13.527], [2.703, -11.128, 13.512], [1.594, -3.96, 13.692], [-2.62, -5.878, 13.444], [4.647, -5.974, 13.354], [-1.259, -7.25, 15.473], [-0.038, -4.74, 15.734], [0.96, -2.151, 15.646], [-3.999, -6.894, 15.33], [0.973, -8.933, 15.474], [2.12, -6.313, 15.242], [3.618, -2.46, 15.208], [3.559, -10.017, 15.633], [4.59, -7.364, 15.496], [-0.438, -11.546, 15.273], [-2.51, -3.78, 15.493], [7.113, -8.212, 15.437], [2.258, -12.65, 15.607], [-3.224, -8.414, 17.519], [-1.988, -5.677, 17.51], [-0.777, -2.917, 17.587], [0.404, -0.161, 17.469], [-0.86, -9.673, 17.432], [0.47, -6.864, 17.493], [1.788, -3.947, 17.485], [1.61, -10.732, 17.489], [2.855, -8.02, 17.514], [4.021, -5.281, 17.278], [4.102, -11.922, 17.491], [5.35, -9.058, 17.506], [6.498, -6.223, 17.436], [-1.402, -7.657, 19.487], [-0.168, -4.873, 19.487], [1.066, -2.088, 19.487], [-3.843, -6.543, 19.487], [1.04, -8.771, 19.487], [2.273, -5.987, 19.487], [3.507, -3.202, 19.487], [3.481, -9.885, 19.487], [4.715, -7.1, 19.487], [-0.194, -11.555, 19.487], [-2.61, -3.759, 19.487], [7.156, -8.214, 19.487], [2.247, -12.669, 19.487], [-3.239, -8.492, 21.481], [-2.006, -5.708, 21.481], [-0.772, -2.924, 21.481], [0.462, -0.139, 21.481], [-0.798, -9.606, 21.481], [0.436, -6.822, 21.481], [1.67, -4.037, 21.481], [1.644, -10.72, 21.481], [2.877, -7.936, 21.481], [4.111, -5.151, 21.481], [4.085, -11.834, 21.481], [5.319, -9.049, 21.481], [6.552, -6.265, 21.481]]}, "structure_relaxed_by_DFT": {"cell_angstrom": [[-6.143, -7.239, 0.0], [8.532, -7.239, 0.0], [0.0, 0.0, 26.981]], "elements": ["Si", "Si", "Pd", "Pd", "Pd", "Pd", "Pd", "Pd", "Pd", "Pd", "Pd", "Pd", "Pd", "Pd", "Si", "Si", "Si", "Si", "Si", "Si", "Pd", "Pd", "Pd", "Pd", "Pd", "Pd", "Pd", "Pd", "Pd", "Pd", "Pd", "Pd", "Si", "Si", "Si", "Si", "Si", "Si", "Pd", "Pd", "Pd", "Pd", "Pd", "Pd", "Pd", "Pd", "Pd", "Pd", "Pd", "Pd", "Si", "Si", "Si", "Si", "Si", "Si", "Pd", "Pd", "Pd", "Pd", "Pd", "Pd", "Pd", "Pd", "Pd", "Pd", "Pd", "Pd", "Si", "Si", "Si", "Si", "Al", "Al", "Al", "Al", "Al", "Al", "Al", "Al", "Al", "Al", "Al", "Al", "Al", "Al", "Al", "Al", "Al", "Al", "Al", "Al", "Al", "Al", "Al", "Al", "Al", "Al", "Al", "Al", "Al", "Al", "Al", "Al", "Al", "Al", "Al", "Al", "Al", "Al", "Al", "Al", "Al", "Al", "Al", "Al", "Al", "Al", "Al", "Al", "Al", "Al", "Al", "Al"], "positions_angstrom": [[-1.521, -1.811, 5.525], [-0.327, -9.05, 5.525], [-0.013, -0.024, 5.5], [1.182, -7.264, 5.5], [4.132, -12.404, 5.972], [2.937, -5.165, 5.972], [4.693, -9.538, 5.963], [-2.645, -9.538, 5.963], [-1.629, -4.176, 5.966], [-0.435, -11.416, 5.966], [-1.396, -6.992, 6.527], [5.941, -6.992, 6.527], [1.877, -9.752, 6.533], [0.682, -2.513, 6.533], [0.464, -5.203, 6.469], [1.658, -12.442, 6.469], [3.345, -7.63, 6.421], [-3.992, -7.63, 6.421], [-3.29, -3.886, 7.716], [4.047, -3.886, 7.716], [-1.73, -2.042, 7.933], [-0.535, -9.281, 7.933], [2.422, -14.372, 8.315], [1.227, -7.132, 8.315], [2.915, -11.584, 8.343], [1.72, -4.345, 8.343], [-3.389, -6.259, 8.31], [3.948, -6.259, 8.31], [-1.059, -4.653, 8.727], [0.136, -11.892, 8.727], [4.114, -9.042, 8.727], [-3.224, -9.042, 8.727], [6.058, -7.273, 8.978], [-1.279, -7.273, 8.978], [0.37, -2.446, 8.978], [1.565, -9.686, 8.978], [-4.989, -5.855, 10.14], [2.347, -5.863, 10.113], [-3.389, -3.972, 10.224], [3.936, -3.986, 10.187], [-1.506, -2.006, 10.885], [-0.377, -9.146, 10.736], [0.056, -6.338, 10.731], [7.375, -6.378, 10.768], [2.31, -8.24, 10.763], [1.096, -0.968, 10.716], [2.373, -11.058, 11.064], [1.154, -3.777, 11.158], [-2.734, -6.618, 11.019], [4.605, -6.64, 11.022], [4.492, -9.127, 11.238], [-2.878, -9.146, 11.189], [-1.271, -4.396, 11.313], [-0.079, -11.622, 11.23], [-0.436, -0.643, 12.636], [0.728, -7.852, 12.584], [-4.947, -6.012, 12.736], [2.368, -5.959, 12.639], [5.064, -10.811, 13.09], [3.964, -3.657, 13.007], [5.707, -8.114, 13.237], [-1.616, -8.151, 13.13], [-0.693, -2.912, 13.591], [0.53, -10.185, 13.195], [2.888, -8.582, 13.579], [-4.338, -8.744, 13.344], [-0.28, -5.719, 13.399], [0.922, -12.958, 13.462], [2.695, -11.122, 13.478], [1.598, -3.937, 13.666], [-2.644, -5.843, 13.378], [4.637, -5.935, 13.377], [-1.262, -7.241, 15.393], [-0.059, -4.737, 15.636], [0.976, -2.163, 15.582], [-3.991, -6.886, 15.274], [0.989, -8.913, 15.398], [2.154, -6.25, 15.23], [3.641, -2.478, 15.137], [3.552, -9.996, 15.555], [4.598, -7.359, 15.459], [-0.382, -11.544, 15.247], [-2.505, -3.747, 15.413], [7.124, -8.221, 15.367], [2.25, -12.64, 15.524], [-3.244, -8.463, 17.398], [-2.016, -5.704, 17.386], [-0.779, -2.932, 17.47], [0.4, -0.166, 17.367], [-0.843, -9.621, 17.341], [0.463, -6.862, 17.37], [1.778, -4.008, 17.348], [1.6, -10.742, 17.387], [2.849, -8.016, 17.397], [4.081, -5.243, 17.256], [4.089, -11.916, 17.393], [5.335, -9.081, 17.409], [6.506, -6.264, 17.333], [-1.411, -7.674, 19.339], [-0.177, -4.89, 19.339], [1.056, -2.106, 19.339], [-3.852, -6.561, 19.339], [1.03, -8.788, 19.339], [2.264, -6.004, 19.339], [3.498, -3.22, 19.339], [3.472, -9.902, 19.339], [4.706, -7.118, 19.339], [-0.203, -11.573, 19.339], [-2.619, -3.776, 19.339], [7.147, -8.231, 19.339], [2.238, -12.686, 19.339], [-3.249, -8.51, 21.334], [-2.015, -5.726, 21.334], [-0.781, -2.941, 21.334], [0.453, -0.157, 21.334], [-0.807, -9.624, 21.334], [0.427, -6.839, 21.334], [1.66, -4.055, 21.334], [1.634, -10.737, 21.334], [2.868, -7.953, 21.334], [4.102, -5.169, 21.334], [4.076, -11.851, 21.334], [5.309, -9.067, 21.334], [6.543, -6.282, 21.334]]}, "work_of_adhesion_is_capped": "The calculated work to part is larger than the metal's own work of cohesion, so the work of adhesion is the latter. The work to part is the interface's, and a margin of under about 0.1 J/m² doesn't settle which would break first.", "notes_on_the_results": {"warnings": ["By PET-MAD's energies of known phases, these two would react, by 0.33 eV an atom. This is their contact before any new phase has grown."]}, "run_times": ["search of a film's placings with PET-MAD (124 atoms): 133 s on 16 vCPUs (AMD EPYC).", "r²SCAN+rVV10 relaxation of a slab, 5 runs (52 to 124 atoms): 97 to 552 s each on 16 vCPUs (Intel Xeon)."]}